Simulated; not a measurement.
{"formula": "C17H11CoN3O4", "space_group": "Pc", "property": "refractive index and optical absorption", "method": {"name": "r²SCAN+rVV10 by independent particles, moved to HSE06's gap, without excitons, local fields, phonons or spin–orbit coupling", "program": "dft", "known_error": "We have no test on magnets, and in our tests on 54 other crystals with direct gaps over 1.2 eV, it missed the refractive index measured below the gap by 3% on average."}, "notes": ["In a magnet one shift for all transitions is crude, and those within an ion's own shell, which colour many such crystals, are missing. Local fields would lower the index and the absorption most for light polarised perpendicular to its layers. In our tests on four layered semiconductors, that index less the one within the layers was 0.2 to 0.6 too high, so a large birefringence may be half the real one, and a small one many times too small or of the wrong sign.", "The onsets share the error of HSE06's gap. In our tests on 44 magnetic insulators of 3d metals, HSE06 missed the measured gap, mostly an edge of absorption, by 0.7 eV on average, and was usually too wide.", "Coordinates of k are in the reciprocal axes of the conventional cell.", "The remaining notes are on the crystal's structure and ground state.", "Without a U, the gap in r²SCAN+rVV10 of a compound with moments on an open d shell can be several times too narrow.", "r²SCAN+rVV10 can choose the wrong magnetic order, or give one to a crystal that really has none."], "caution": "The crystal's structure or ground state is in some doubt; see the notes after the results.", "structure": {"cell": {"a": 7.526, "b": 9.268, "c": 12.096, "beta": 122.24}, "sites": [["Co", "2a", 0.0005, 0.2481, 0.0012], ["C", "2a", 0.0241, 0.298, 0.4646], ["C", "2a", 0.1416, 0.0843, 0.2544], ["C", "2a", 0.1525, 0.2457, 0.5907], ["C", "2a", 0.1774, 0.4849, 0.6693], ["C", "2a", 0.1762, 0.0945, 0.9166], ["C", "2a", 0.2308, 0.3405, 0.6955], ["C", "2a", 0.2717, 0.006, 0.8585], ["C", "2a", 0.4134, 0.1521, 0.2307], ["C", "2a", 0.4827, 0.0184, 0.8978], ["C", "2a", 0.5532, 0.0632, 0.3322], ["C", "2a", 0.6069, 0.3438, 0.5846], ["C", "2a", 0.625, 0.4927, 0.5825], ["C", "2a", 0.637, 0.1073, 0.0136], ["C", "2a", 0.7109, 0.2733, 0.7045], ["C", "2a", 0.746, 0.4336, 0.1997], ["C", "2a", 0.8453, 0.4885, 0.816], ["C", "2a", 0.9781, 0.4449, 0.4458], ["O", "2a", 0.0284, 0.042, 0.9245], ["O", "2a", 0.2393, 0.2222, 0.9528], ["O", "2a", 0.6602, 0.0773, 0.1203], ["O", "2a", 0.735, 0.2044, 0.9924], ["N", "2a", 0.0555, 0.4634, 0.048], ["N", "2a", 0.2089, 0.1608, 0.1894], ["N", "2a", 0.8269, 0.344, 0.8171], ["H", "2a", -0.024, 0.0917, 0.2197], ["H", "2a", 0.1898, 0.1317, 0.6052], ["H", "2a", 0.2329, 0.4361, 0.2472], ["H", "2a", 0.3293, 0.3038, 0.7955], ["H", "2a", 0.4632, 0.2146, 0.1766], ["H", "2a", 0.5145, 0.2816, 0.4957], ["H", "2a", 0.5482, 0.4469, -0.0082], ["H", "2a", 0.7145, 0.0556, 0.3581], ["H", "2a", 0.7023, 0.1569, 0.7106], ["H", "2a", 0.7623, 0.3176, 0.1985], ["H", "2a", 0.9624, 0.2242, 0.3829]], "relaxed_in": "r²SCAN+rVV10", "starting_structure": "a measured one from the Crystallography Open Database"}, "values": {"refractive_index_at_long_wavelengths": 1.8, "electronic_permittivity": 3.23, "refractive_index_at_589_nm": 1.85, "refractive_index_at_589_nm_by_polarisation": {"at 4° from a": 1.71, "along b": 1.88, "nearly perpendicular to the ab plane": 1.95}, "birefringence_at_long_wavelengths": 0.214, "birefringence_at_589_nm": 0.244, "abbe_number": 20, "onset_of_direct_absorption_at_1_per_μm_eV": 3.32, "onset_above_band_gap_eV": 0.03, "onset_of_direct_absorption_at_10_per_μm_eV": 4.07, "direct_absorption_at_589_nm_per_μm": 0, "efficiency_of_an_ideal_solar_cell_0.5_μm_thick_by_direct_absorption_percent": 1.9}, "ground_state": {"method": "r²SCAN+rVV10", "program": "dft", "energy_above_hull_meV_per_atom": 212, "magnetic_order": "ferromagnetic", "kind_of_order_is_decided_in_this_method": false}, "notes_on_the_results": {"notes": ["Every transition is moved up by 1.64 eV, which makes the least direct gap 3.32 eV, as in HSE06. The band gap in HSE06 is 3.30 eV, and without phonons nothing is absorbed between the two.", "The transition across r²SCAN+rVV10's least direct gap, at the zone-boundary point k = (0.5, 0, 0), is weak: its Kane energy 2|p|²/m is 0.03 eV, as a mean over polarisations. The first transition at that point whose mean Kane energy is 1 eV or more lies 1.97 eV higher.", "Some polarisation reaches 1 per μm at 3.32 eV, and at 3.66 eV all of them do, a spread of 0.34 eV. The first polarisation lies along b and the last along a, 90° apart.", "Up to 10 eV, the mean ε₂, smoothed by 0.1 eV, has 5 peaks, of which the lowest in energy and the most prominent are 0.64 at 4.1 eV, 5.4 at 5.4 eV, 3.7 at 6.4 eV and 1.9 at 8.9 eV.", "The remaining notes are on the crystal's structure and ground state.", "The magnetic order is undecided, since the lowest states are too close to rank with confidence. The spins lie 7.5 Å or more apart and hardly couple, so they would be paramagnetic at all but the lowest temperatures."]}, "run_times": {"this_property": ["HSE06 single point with band energies (72 atoms, 12 k-points, bands at 7 k-points, spin-polarised): 2.5 min on 32 vCPUs (AMD EPYC).", "r²SCAN+rVV10 single point with independent-particle optics (72 atoms, 64 k-points, 321 bands, k·p interpolation between the k-points, spin-polarised): 5.1 min on 16 vCPUs (AMD EPYC).", "r²SCAN+rVV10 single point with independent-particle optics (72 atoms, 64 k-points, 1 k-point for the optics, 103 empty bands, spin-polarised): 5.8 min on 16 vCPUs (AMD EPYC).", "Together these used 4.3 vCPU-hours."]}}